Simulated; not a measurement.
{"formula": "SrCuCrSe3", "space_group": "Cmcm", "property": "plasma frequency and Fermi velocity", "method": {"name": "r²SCAN", "program": "The DFT code and BoltzTraP2 26.3.1", "known_error": "In our tests on 28 metals, its plasma frequencies missed the measured ones by 13% in the median and were mostly too high, most of all in the magnets Fe and FeSn, at 1.7 and 2.6 times the measured."}, "notes": ["BoltzTraP2 interpolated the bands from 396 irreducible k-points. The sums over the Fermi surface are at 300 K, without spin–orbit coupling. The plasma frequency is Drude's, unscreened. All electrons are taken to have one mean free path λ, which isn't calculated. Correlations that make electrons heavier are left out.", "These are the figures of the magnetic order that is given, and can change much with that order.", "The remaining notes are on the crystal's structure and ground state.", "r²SCAN can give a metal moments that are too large, or that the real one lacks, and can choose the wrong order."], "caution": "Some of these results are doubtful; see the notes after them.", "values": {"plasma_frequency_eV": 0.42, "rms_fermi_velocity_1e5_m_per_s": 1.68, "resistivity_times_mean_free_path_1e-16_ohm_m2": 513, "lowest_plasma_frequency_eV": 0.19, "highest_plasma_frequency_eV": 0.5, "resistivity_times_mean_free_path_along_best_axis_1e-16_ohm_m2": 354, "resistivity_times_mean_free_path_along_worst_axis_1e-16_ohm_m2": null, "spin_polarisation_of_current_percent": 88}, "structure": {"cell": {"a": 3.936, "b": 13.107, "c": 9.918}, "sites": [["Sr", "4c", 0, 0.2455, 0.25], ["Cu", "4c", 0, 0.5336, 0.25], ["Cr", "4a", 0, 0, 0], ["Se", "4c", 0, 0.9287, 0.25], ["Se", "8f", 0, 0.3706, 0.5445]], "relaxed_in": "r²SCAN", "starting_structure": "a calculated one from the Open Quantum Materials Database"}, "ground_state": {"method": "r²SCAN", "program": "dft", "energy_above_hull_meV_per_atom": 65, "magnetic_order": "ferromagnetic", "kind_of_order_is_decided_in_this_method": false}, "notes_on_the_results": {"notes": ["The plasma frequency is 0.50 eV along c, 0.49 along a and 0.19 along b, with a root mean square of 0.42.", "The resistivity times λ is 354 × 10⁻¹⁶ Ω m² along c, 409 along a and 1700 along b, with a harmonic mean of 513. A product of over 999 isn't given as a value, since it is only rough, and the k-mesh's noise can make it far too low.", "The mean plasma frequency is 0.41 eV for the majority spin and 0.10 eV for the minority spin, which add in squares. In these sums the two spins have 0.05 and 0.00 states per eV and atom. With one relaxation time, the current's spin polarisation is 88%, in favour of the majority spin.", "A plasma frequency under 0.2 eV may be mostly the k-mesh's noise.", "In this method it has few carriers, whose number rests on a slight overlap of the bands, so these figures are only rough.", "The remaining notes are on the crystal's structure and ground state.", "The magnetic order is undecided, since the lowest states are too close to rank with confidence.", "The ground state's bands, in r²SCAN, touch or overlap only slightly, and that functional can close a real gap."]}, "run_times": {"this_property": ["r²SCAN single point with band energies, 5 runs (12 atoms, 432 k-points, spin-polarised): from 21 s (bands at 66 k-points) to 71 s (bands at 168 k-points) on 16 vCPUs, summing to 4.0 min.", "BoltzTraP2, band interpolation and Boltzmann transport, 3 runs (12 atoms, 10 bands): from 2 s (66 irreducible k-points) to 3 s (396 irreducible k-points) on 4 vCPUs (Intel Xeon), summing to 7 s.", "Together these used 64 vCPU-minutes."]}}